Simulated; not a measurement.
{"formula": "Ba3As2S8", "space_group": "R-3m", "property": "band gap under pressure", "method": {"name": "r²SCAN+rVV10, from cells of slightly less and more volume with the shape and atoms relaxed, at 0 K", "program": "dft", "known_error": "In our tests of r²SCAN on nine mostly stiff crystals without moments, the gap's dE/d ln V was on average 1.0 eV from the measured one and its dE/dP 7 meV per GPa, though a soft crystal's error per GPa can be many times that."}, "notes": ["The remaining notes are on the crystal's structure and ground state.", "The gap in r²SCAN+rVV10 is typically 20 to 30% too narrow, by our tests."], "structure": {"cell": {"a": 6.718, "c": 26.252}, "sites": [["Ba", "3a", 0, 0, 0], ["Ba", "6c", 0, 0, 0.2119], ["As", "6c", 0, 0, 0.4095], ["S", "6c", 0, 0, 0.3278], ["S", "18h", 0.1578, 0.8422, 0.1028]], "relaxed_in": "r²SCAN+rVV10", "starting_structure": "a calculated one from the Open Quantum Materials Database"}, "values": {"gap_slope_with_pressure_meV_per_GPa": -35.6, "gap_slope_with_log_volume_eV": 1.54, "least_direct_gap_slope_with_log_volume_eV": 1.54, "hydrostatic_bulk_modulus_GPa": 43.2}, "ground_state": {"method": "r²SCAN+rVV10", "program": "dft", "energy_above_hull_meV_per_atom": 42, "band_gap_eV": 1.25, "magnetic_order": "none"}, "notes_on_the_results": {"notes": ["With 2% less and more volume (steps of 0.02 in ln V), and the shape and atoms relaxed, the pressure changes by +0.91 and −0.82 GPa, which is a bulk modulus of 43.2 GPa. Each 1% of volume changes a by 0.32% and c by 0.35%.", "The r²SCAN+rVV10 gap changes by −31 meV when squeezed and by +31 meV when stretched, so dE/d ln V is 1.54 eV and dE/dP is −35.6 meV per GPa.", "The gap stays direct, so the least direct gap has nearly the same slope.", "The remaining notes are on the crystal's structure and ground state.", "The crystal lies 42 meV per atom above another structure of this formula, one built by analogy with a form of Ba₃P₂S₈, in space group P2_1/c."]}, "run_times": {"this_property": ["r²SCAN+rVV10 relaxation in a fixed cell, 5 runs (13 atoms, 196 k-points): from 6 s (2 steps) to 14 s (3 steps) on 16 vCPUs, summing to 50 s.", "r²SCAN+rVV10 single point with band energies, 3 runs (13 atoms, 36 k-points, bands at 26 k-points): 23 s each on 4 vCPUs (Intel Xeon), summing to 69 s.", "Together these used 18 vCPU-minutes."]}}